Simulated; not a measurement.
{"formula": "Hg3AsS4Br", "space_group": "P6_3mc", "property": "the band gap in LAK, TASK, mTASK or HLE17, semilocal stand-ins for a hybrid", "method": {"name": "a meta-GGA made for gaps, starting from the crystal as relaxed in r²SCAN", "program": "VASP 6.6.1", "settings": {"functional": "LAK"}, "run_in": "LAK", "in_general": "Each meta-GGA is self-consistent on the ground state's structure and magnetic order, without spin–orbit coupling. Against measured gaps, our mean signed errors for s–p semiconductors and for insulators over 4.5 eV were: TASK +0.1 and −0.5 eV, mTASK +0.4 and +0.5, LAK −0.2 and −2.4, HLE17 −0.3 and −1.7, and r²SCAN −0.6 and −2.5. All were low for oxides with empty d shells, and TASK averaged −0.7 in oxides and fluorides. VASP gives the levels, and our own scripts find the band edges. Any check in GPAW calls Libxc through a wrapper of our own for LAK and HLE17, and makes some of its PAW files afresh."}, "structure": {"cell": {"a": 7.505, "c": 9.626}, "sites": [["Hg", "6c", 0.496, 0.504, 0], ["As", "2a", 0, 0, 0.0128], ["S", "2b", "1/3", "2/3", 0.1328], ["S", "6c", 0.1492, 0.8508, 0.3874], ["Br", "2b", "1/3", "2/3", 0.7174]], "relaxed_in": "r²SCAN", "starting_structure": "a measured one from the Crystallography Open Database"}, "values": {"band_gap_in_LAK_in_eV": 2.0, "excess_of_the_least_direct_gap_over_the_band_gap_in_LAK_in_eV": 0.22}, "notes_on_the_results": {"notes": ["Band gap in LAK, by VASP, on the structure that r²SCAN gave: 2.00 eV, indirect, from a point near k = (0.28, 0.22, 0) to a point near k = (0, 0, 0.2). The least direct gap is 2.22 eV, at Γ. Here k is in the reciprocal axes of the conventional cell.", "Band gap in r²SCAN itself, by our DFT code in the ground state: 1.80 eV, indirect, from a point near k = (0.28, 0.17, 0) to a point near k = (0, 0, 0.13)."]}, "run_times": {"this_calculation": ["VASP, LAK ground state and band-edge search (18 atoms, 3×3×3 k-mesh): 12 min on 16 vCPUs (AMD EPYC)."]}}